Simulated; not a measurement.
{"formula": "Sr3P3N7", "space_group": "P2/c", "property": "vacancy", "of": {"defect": "P vacancy", "site": ["P", "2f", 0.5, 0.1313, 0.25], "charge": 0}, "method": {"name": "r²SCAN supercell, relaxed in a fixed cell", "program": "dft", "known_error": "In 25 pure metals the vacancy's energy was 0.3 eV from the measured one on average and up to 1.1 eV off, and five vacancies other than O's in compounds with a gap were 0.2 to 1.1 eV too low; no alloy or metallic compound was checked, and of magnetic compounds only two oxides, whose O vacancies were 0.3 and 0.9 eV too high."}, "notes": ["It is in a supercell of 78 atoms that repeats every 10.1 Å.", "In the compound the chemical potential of P is at most its element's, and wherever it is lower, the vacancy costs less by as much.", "Only the neutral defect was calculated, though in a crystal with a gap a charged one may cost less.", "An element's sites are numbered in the order in which the structure lists them.", "The remaining notes are on the crystal's structure and ground state.", "The gap in r²SCAN is typically 20 to 30% too narrow, by our tests."], "caution": "Some of these results are doubtful; see the notes after them.", "values": {"formation_energy_with_its_atom_put_in_its_element_eV": 7.85, "the_same_with_no_atom_moved_eV": 12.09, "element_as": "black P (space group Cmce; measured enthalpies usually start from red P or else from white P, which lies higher)", "change_of_net_moment_muB": 1.0}, "structure": {"cell": {"a": 6.897, "b": 7.439, "c": 7.09, "beta": 104.86}, "sites": [["Sr", "2e", 0, 0.0387, 0.25], ["Sr", "4g", 0.2371, 0.3964, 0.9497], ["P", "2f", 0.5, 0.1313, 0.25], ["P", "4g", 0.3257, 0.2068, 0.5754], ["N", "2f", 0.5, 0.7004, 0.25], ["N", "4g", 0.1094, 0.283, 0.5694], ["N", "4g", 0.3267, 0.014, 0.0996], ["N", "4g", 0.3826, 0.2669, 0.3667]], "relaxed_in": "r²SCAN", "starting_structure": "a calculated one from the Open Quantum Materials Database"}, "ground_state": {"method": "r²SCAN", "program": "dft", "energy_above_hull_meV_per_atom": 0, "magnetic_order": "none"}, "notes_on_the_results": {"notes": ["Those differ slightly, which adds to the error of any difference between the runs, and can by itself fail a check.", "Of the sites that DFT relaxed, the cheapest is P1.", "Relaxing moves the nearest atoms: 4 N by between 0.86 Å inwards and 0.59 Å outwards. That counts only the distance from the site, and the whole move is up to 1.43 Å. The distances that shorten by 0.4 Å or more, to under 3.6 Å, are 1 Sr–Sr from 4.01 to 3.59 Å, 1 N–Sr from 3.03 to 2.56 Å, 2 N–N from 2.67 to 1.39 Å, 1 N–P from 4.03 to 2.65 Å, 1 N–P from 4.05 to 2.75 Å, 1 N–P from 3.30 to 2.84 Å and 6 more, which may include new bonds. One further N atom moves by 0.9 Å.", "The crystal's gap in r²SCAN is 3.73 eV, and the vacancy leaves 3.0 electrons in it, about 0.4 eV above the valence band, and 1.0 empty states in it, about 1.6 eV above the valence band.", "A learned potential (PET-OMat) gave DFT its first guess. It also pushed the atoms around this vacancy to look for other minima, and the lowest that it reached in that way led DFT to the form that counts. Such a search can miss a still lower one. Eight further starting structures for DFT, on one of the sites, had a new bond or two between the vacancy's anions, or one anion moved into the empty site. Those gave no clearly lower form. Also relaxed: P1 from a starting structure with bonded anions, 0.35 eV higher (its largest move is N's 0.86 Å, its shortest new contact is N–N at 1.24 Å and its highest filled level lies about 0.5 eV above the valence band); P1 from a starting structure with an anion in the empty site, 0.53 eV higher (its largest move is N's 1.79 Å, its shortest new contact is N–N at 1.44 Å and its highest filled level lies about 0.8 eV above the valence band); P1 from a starting structure with bonded anions, 0.56 eV higher (its largest move is N's 1.19 Å and its shortest new contact is N–N at 1.29 Å); P1 from a starting structure with an anion in the empty site, 0.62 eV higher; P1 from a starting structure with bonded anions, 0.85 eV higher; P1 from a starting structure with bonded anions, 1.25 eV higher; P1 from the undistorted crystal, 1.67 eV higher; P1 from a starting structure with bonded anions, 2.92 eV higher. A further site was relaxed only with that potential, which puts P2 higher, though it can misrank them."]}, "run_times": {"this_property": ["The learned potential PET-OMat, relaxations of a supercell with a vacancy (77 atoms, 2 defect positions): 2.2 min on 16 vCPUs (AMD EPYC).", "r²SCAN relaxation in a fixed cell, 21 runs (8 k-points): from 19 s (78 atoms, 8 steps) to 3.0 min (77 atoms, spin-polarised, 14 steps) on 16 vCPUs, summing to 28 min.", "r²SCAN single point, 22 runs (77 atoms, spin-polarised): from 18 s (8 k-points) to 87 s (18 k-points) on 16 vCPUs, summing to 17 min.", "r²SCAN single point, 2 runs (26 atoms): 13 s (24 k-points) and 22 s (54 k-points) on 4 vCPUs (AMD EPYC).", "r²SCAN single point, 2 runs (77 atoms, 8 k-points, spin-polarised): 2.0 to 2.5 min each on 16 vCPUs (Intel Xeon).", "Together these used 14 vCPU-hours.", "Its runs, timed or not, include those on the perfect crystal, but not any shared ones behind its element's energy."]}}